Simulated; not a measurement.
{"material": "amorphous SiO₂/largely crystalline HfO₂ with an oxide layer of 50% Ag and 50% Ge", "family": "dipole layers between amorphous silica and largely crystalline hafnia", "design": {"dopant": "Ag", "codopant": "Ge", "share": 50}, "added_cations_1e14_per_cm2": {"Ag": 3.63, "Ge": 3.63}, "method": "Learned potentials made this structure. NEP89 quenched the two films, and PET-MAD relaxed them, and then, with every mass set to 25 u, melted the middle of the stack at 5000 K, held it at 3200 K for 4.5 ps, cooled it to 1400 K in 9 ps and then to 100 K, and relaxed it. r²SCAN at 500 eV (PAW, Γ point, dipole correction) then relaxed it for up to 12 steps, towards 0.12 eV/Å. Atoms tagged 0 stayed where the potentials put them, and those tagged 2 moved as one body. The undoped stacks' and crystalline oxides' values were calculated beforehand in the DFT code, with the same PAW files. A threshold shift is the vacuum step of a blank, which is the same stack with a layer of HfO₂, less this stack's.", "check_against_measurements": "This method missed its check: for six elements, differences between mean shifts were 0.32 V off, where 0.25 was allowed and predicting no change gives 0.44. That supports a large change's direction, and not its size. The other quantities are unchecked. No measured shift was compared for Ag. No measured shift was compared for Ge.", "limits": "There is no silicon channel, gate metal or fixed charge, and the layer was put at the interface by hand. The potentials have no explicit long-range electrostatics. PET-MAD's energies favour large dipoles more than r²SCAN's do, so it probably exaggerates differences between layers. The slab's free faces can set its gap. The melt's height is fixed by an assumed volume for each oxide, which the added thickness mostly repeats.", "note": "This is one small glass. Its step scatters from glass to glass by 0.6 to 1.2 V, depending on the layer, so only the mean of many is a prediction. A state's shares are as the DFT code divides it among the atoms, and another division would give other shares.", "zero_of_the_shifts": "The blank only adds HfO₂ to HfO₂, which should shift nothing, yet its vacuum step lies 0.26 ± 0.05 V from that of the stack with no layer, for an unknown cause. So the zero of these shifts is unsure by about that much, and those from the blank were mostly more negative than the measured ones.", "threshold_shift_of_all_cells_V": {"mean": -0.768, "standard_error": 0.079, "cells": 123, "mean_from_the_stack_with_no_layer": -0.512}, "r2SCAN": {"vacuum_step_hafnia_less_silica_eV": -1.044, "slab_gap_eV": 3.116, "highest_filled_state_shares": {"Si": 0.01, "O": 0.36, "Hf": 0.02, "Ge": 0.0, "Ag": 0.61}, "lowest_empty_state_shares": {"Si": 0.02, "O": 0.46, "Hf": 0.08, "Ge": 0.03, "Ag": 0.41}, "threshold_shift_V": -0.561, "largest_force_left_eV_per_angstrom": 0.62, "dopants": {"Ag": {"effective_coordination_number": 2.42, "oxygen_bond_angstrom": 2.213, "share_of_its_oxygens_on_Si": 0.25, "share_of_its_oxygens_on_Hf": 0.75}, "Ge": {"effective_coordination_number": 3.93, "oxygen_bond_angstrom": 1.753, "share_of_its_oxygens_on_Si": 0.13, "share_of_its_oxygens_on_Hf": 0.8}}, "Si_O_Si_bridges": 46, "oxygens_on_one_Si": 4, "O_O_bonds": 0}, "structure_from_the_learned_potentials": {"cell_angstrom": [10.5, 10.5, 29.0], "elements": "Si Si O O Si O O Si O Si Si Si O O O O Si Si O O O O Si O O O O O Si O Si O O O O O Si O Si O Si O O O O O O O O O Si O Si Si Si Si O Si O O O O O Si Si O O O O O O Si O Hf O Hf O O O O O O O O O Hf O Hf Hf O O O O O O Hf Hf O Hf Hf O O O O O O Hf Hf O Hf Hf Hf O O Hf O Hf O O Hf O Hf O O Hf Hf O Hf O O O O O O Hf O O O O Hf O Hf O O Ge O Ge Ag O O O O O O Ge Ge O Ag O Ag Ag O", "tags": "011000010001101000101101010110100101011010111000000101110001111011010101222121111121211212211212111121122221112122212222222212112221112211221111111111111111111111", "positions_angstrom": [[4.136, 7.156, 6.413], [7.261, 10.051, 11.946], [7.644, 2.849, 11.358], [8.192, 3.64, 8.731], [0.783, 10.255, 6.065], [3.46, 0.611, 9.097], [5.888, 6.121, 8.631], [4.273, 6.226, 11.645], [10.328, 5.417, 8.01], [1.398, 2.364, 6.558], [1.23, 7.497, 5.984], [6.698, 7.23, 12.532], [9.553, 7.322, 11.946], [1.045, 3.868, 6.134], [1.083, 0.697, 10.209], [9.166, 0.664, 8.93], [3.33, 0.616, 7.489], [4.938, 7.411, 9.028], [5.182, 6.772, 12.855], [4.761, 0.127, 6.95], [5.676, 2.122, 12.859], [7.913, 0.721, 12.836], [5.347, 4.935, 7.609], [3.431, 1.125, 11.676], [4.253, 4.158, 8.518], [8.372, 9.476, 10.892], [7.31, 9.97, 7.166], [1.054, 6.105, 10.089], [8.63, 7.9, 10.673], [4.71, 5.647, 6.294], [8.662, 3.583, 10.333], [0.608, 2.029, 7.939], [0.932, 1.259, 5.429], [2.664, 9.304, 11.11], [3.703, 7.352, 7.972], [4.905, 4.855, 11.083], [5.804, 9.42, 7.234], [5.052, 2.454, 10.272], [9.101, 5.83, 12.584], [8.168, 1.87, 6.784], [10.495, 1.516, 9.346], [9.794, 10.191, 6.661], [6.856, 8.79, 12.884], [5.927, 0.125, 11.211], [2.729, 5.984, 12.034], [0.265, 6.257, 5.54], [1.03, 7.616, 7.613], [5.348, 8.243, 6.166], [2.071, 10.156, 7.083], [5.714, 8.797, 8.738], [7.937, 3.423, 7.158], [10.055, 2.767, 10.257], [8.584, 0.428, 7.408], [2.634, 0.279, 10.494], [4.208, 3.796, 10.065], [1.753, 5.009, 11.128], [6.418, 3.913, 6.981], [10.377, 4.962, 6.447], [2.784, 7.264, 5.556], [4.367, 7.349, 10.503], [0.982, 4.117, 12.226], [8.996, 4.959, 11.189], [10.063, 5.484, 13.826], [0.256, 6.779, 8.778], [5.016, 1.443, 11.533], [7.191, 7.166, 10.934], [2.973, 2.084, 6.86], [9.472, 7.618, 9.326], [0.846, 8.879, 5.214], [2.61, 3.876, 10.346], [8.918, 4.305, 6.203], [7.326, 2.262, 12.863], [3.478, 0.401, 23.722], [10.098, 7.398, 22.259], [5.964, 2.149, 21.959], [0.066, 5.718, 19.246], [5.962, 5.648, 21.966], [4.755, 7.44, 20.137], [8.908, 6.251, 18.22], [5.611, 3.486, 16.166], [3.659, 5.216, 17.686], [3.726, 9.058, 18.266], [0.713, 9.147, 21.966], [2.089, 0.761, 19.647], [0.711, 5.649, 21.972], [2.277, 8.954, 19.62], [2.08, 4.376, 15.051], [2.185, 2.15, 23.351], [8.01, 1.782, 19.719], [8.727, 3.898, 23.727], [8.688, 2.154, 21.763], [7.514, 1.029, 15.986], [10.077, 3.832, 20.012], [3.44, 2.156, 21.767], [7.426, 10.456, 19.74], [10.098, 3.899, 22.256], [3.674, 2.098, 19.655], [1.012, 2.223, 17.164], [2.302, 3.883, 17.05], [5.736, 9.181, 19.418], [5.963, 9.148, 21.963], [3.28, 8.081, 15.222], [4.179, 0.238, 15.698], [3.439, 9.147, 21.77], [3.476, 3.898, 23.725], [8.685, 5.648, 21.77], [2.184, 5.647, 23.355], [4.647, 8.855, 16.34], [5.958, 10.324, 17.633], [9.232, 9.171, 19.47], [2.184, 9.147, 23.354], [0.563, 2.088, 19.102], [8.727, 0.401, 23.717], [8.725, 7.398, 23.729], [7.433, 9.147, 23.351], [10.085, 7.471, 20.206], [10.101, 0.399, 22.25], [6.286, 3.897, 23.776], [3.436, 5.648, 21.769], [7.435, 2.15, 23.347], [3.475, 7.398, 23.724], [4.851, 0.399, 22.252], [6.288, 0.4, 23.777], [1.036, 3.897, 23.783], [3.824, 5.714, 19.562], [7.433, 5.647, 23.354], [9.873, 0.582, 20.148], [8.908, 2.562, 15.864], [1.038, 0.4, 23.777], [1.035, 7.401, 23.786], [6.285, 7.399, 23.779], [0.664, 9.229, 18.632], [6.48, 2.499, 18.505], [4.782, 0.39, 20.144], [4.847, 3.898, 22.251], [8.687, 9.145, 21.768], [2.107, 3.472, 19.254], [2.066, 6.833, 19.568], [0.713, 2.15, 21.963], [4.848, 7.396, 22.253], [4.575, 3.887, 20.177], [5.321, 1.557, 16.619], [6.018, 7.761, 17.708], [6.31, 5.294, 18.647], [7.407, 9.846, 16.566], [8.704, 9.236, 17.485], [0.736, 4.144, 13.976], [3.179, 8.933, 13.257], [7.66, 6.159, 13.26], [8.184, 4.126, 16.756], [7.431, 7.958, 19.771], [7.875, 3.003, 14.146], [10.452, 2.752, 14.636], [3.754, 2.215, 17.629], [7.286, 6.768, 18.492], [6.611, 3.998, 17.498], [6.477, 8.951, 15.431], [2.022, 0.189, 16.757], [0.873, 5.242, 17.498], [0.949, 8.314, 11.705], [1.924, 6.783, 16.222], [9.144, 1.954, 18.13]]}, "structure_after_r2SCAN": {"cell_angstrom": [10.5, 10.5, 29.0], "elements": "Si Si O O Si O O Si O Si Si Si O O O O Si Si O O O O Si O O O O O Si O Si O O O O O Si O Si O Si O O O O O O O O O Si O Si Si Si Si O Si O O O O O Si Si O O O O O O Si O Hf O Hf O O O O O O O O O Hf O Hf Hf O O O O O O Hf Hf O Hf Hf O O O O O O Hf Hf O Hf Hf Hf O O Hf O Hf O O Hf O Hf O O Hf Hf O Hf O O O O O O Hf O O O O Hf O Hf O O Ge O Ge Ag O O O O O O Ge Ge O Ag O Ag Ag O", "tags": "011000010001101000101101010110100101011010111000000101110001111011010101222121111121211212211212111121122221112122212222222212112221112211221111111111111111111111", "positions_angstrom": [[4.136, 7.156, 6.413], [7.299, 10.12, 12.06], [7.546, 2.731, 11.17], [8.192, 3.64, 8.731], [0.783, 10.255, 6.065], [3.46, 0.611, 9.097], [5.888, 6.121, 8.631], [4.251, 6.248, 11.655], [10.328, 5.417, 8.01], [1.398, 2.364, 6.558], [1.23, 7.497, 5.984], [6.638, 7.347, 12.549], [9.482, 7.243, 11.977], [1.045, 3.868, 6.134], [1.071, 0.755, 10.22], [9.166, 0.664, 8.93], [3.33, 0.616, 7.489], [4.938, 7.411, 9.028], [5.099, 6.938, 12.834], [4.761, 0.127, 6.95], [5.614, 2.212, 12.824], [7.874, 0.862, 12.919], [5.347, 4.935, 7.609], [3.411, 1.003, 11.669], [4.253, 4.158, 8.518], [8.437, 9.524, 11.025], [7.31, 9.97, 7.166], [1.089, 6.164, 10.056], [8.629, 7.941, 10.727], [4.71, 5.647, 6.294], [8.618, 3.567, 10.31], [0.608, 2.029, 7.939], [0.932, 1.259, 5.429], [2.545, 9.219, 10.865], [3.703, 7.352, 7.972], [4.9, 4.869, 11.109], [5.804, 9.42, 7.234], [4.967, 2.431, 10.278], [8.921, 5.766, 12.6], [8.168, 1.87, 6.784], [10.479, 1.542, 9.347], [9.794, 10.191, 6.661], [6.938, 8.854, 13.021], [5.94, 0.122, 11.296], [2.712, 5.986, 12.039], [0.265, 6.257, 5.54], [1.03, 7.616, 7.613], [5.348, 8.243, 6.166], [2.071, 10.156, 7.083], [5.714, 8.797, 8.738], [7.937, 3.423, 7.158], [10.032, 2.793, 10.249], [8.584, 0.428, 7.408], [2.595, 0.244, 10.435], [4.2, 3.814, 10.078], [1.745, 5.064, 11.084], [6.418, 3.913, 6.981], [10.377, 4.962, 6.447], [2.784, 7.264, 5.556], [4.324, 7.331, 10.478], [0.817, 4.23, 12.077], [8.819, 4.937, 11.187], [9.85, 5.392, 13.864], [0.256, 6.779, 8.778], [4.98, 1.422, 11.544], [7.124, 7.314, 10.946], [2.973, 2.084, 6.86], [9.478, 7.625, 9.375], [0.846, 8.879, 5.214], [2.604, 3.91, 10.346], [8.918, 4.305, 6.203], [7.265, 2.396, 12.754], [2.815, 1.466, 23.318], [9.435, 8.464, 21.854], [5.301, 3.215, 21.554], [-0.556, 6.814, 18.804], [5.299, 6.714, 21.561], [4.128, 8.48, 19.729], [8.359, 7.376, 17.696], [5.139, 4.495, 15.676], [3.069, 6.308, 17.323], [3.096, 10.119, 17.893], [0.05, 10.213, 21.562], [1.472, 1.814, 19.241], [0.047, 6.715, 21.568], [1.618, 10.082, 19.204], [1.881, 4.594, 14.808], [1.522, 3.215, 22.946], [7.326, 2.802, 19.334], [8.063, 4.963, 23.323], [8.024, 3.22, 21.359], [6.986, 2.078, 15.698], [9.466, 4.909, 19.592], [2.777, 3.222, 21.362], [6.785, 11.48, 19.344], [9.434, 4.964, 21.851], [3.094, 3.155, 19.266], [0.181, 3.46, 16.829], [1.798, 4.903, 16.769], [5.103, 10.218, 19.012], [5.3, 10.214, 21.559], [2.734, 8.898, 14.99], [3.509, 1.294, 15.324], [2.775, 10.212, 21.366], [2.813, 4.964, 23.321], [8.021, 6.713, 21.366], [1.521, 6.713, 22.951], [4.005, 9.927, 15.982], [5.315, 11.388, 17.231], [8.587, 10.217, 19.052], [1.521, 10.213, 22.949], [-0.081, 3.142, 18.796], [8.063, 1.467, 23.313], [8.062, 8.464, 23.324], [6.77, 10.213, 22.947], [9.435, 8.536, 19.799], [9.438, 1.465, 21.846], [5.622, 4.963, 23.372], [2.772, 6.713, 21.364], [6.772, 3.215, 22.943], [2.812, 8.463, 23.319], [4.188, 1.465, 21.848], [5.624, 1.466, 23.372], [0.372, 4.963, 23.378], [3.146, 6.797, 19.195], [6.77, 6.713, 22.949], [9.241, 1.617, 19.782], [8.669, 3.319, 15.669], [0.375, 1.465, 23.372], [0.372, 8.466, 23.382], [5.622, 8.465, 23.375], [0.014, 10.301, 18.208], [5.93, 3.564, 18.062], [4.168, 1.452, 19.744], [4.184, 4.964, 21.847], [8.024, 10.21, 21.364], [1.513, 4.482, 18.892], [1.398, 7.896, 19.16], [0.05, 3.216, 21.559], [4.185, 8.462, 21.848], [3.962, 4.96, 19.771], [4.737, 2.612, 16.161], [5.41, 8.848, 17.266], [5.851, 6.305, 18.028], [6.768, 10.892, 16.164], [8.035, 10.218, 17.081], [0.588, 4.111, 13.807], [3.058, 9.156, 12.997], [7.508, 6.203, 13.253], [7.827, 4.973, 16.264], [6.8, 8.974, 19.322], [7.867, 3.459, 13.741], [10.286, 2.683, 14.379], [3.198, 3.271, 17.247], [6.71, 7.839, 17.979], [6.229, 4.977, 16.949], [5.792, 10.11, 14.98], [1.295, 1.416, 15.989], [0.302, 6.274, 17.1], [0.875, 8.275, 11.751], [1.211, 7.776, 15.871], [8.531, 2.829, 17.795]]}, "run_times": ["melt and quench of 2 cells with the learned potential PET-MAD, 64 runs (162 atoms): 2,078 to 6,622 s each on 4 vCPUs (AMD EPYC, Intel Xeon).", "r²SCAN relaxation, 127 runs (162 atoms): 109 to 910 s each on 16 vCPUs (AMD EPYC, Intel Xeon).", "HSE06 single point, 3 runs (162 atoms): 580 to 706 s each on 16 vCPUs (AMD EPYC)."]}